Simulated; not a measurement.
{"material": "amorphous SiO₂/largely crystalline HfO₂ with an oxide layer of 75% Be and 25% Ge", "family": "dipole layers between amorphous silica and largely crystalline hafnia", "design": {"dopant": "Be", "codopant": "Ge", "share": 25}, "added_cations_1e14_per_cm2": {"Be": 5.44, "Ge": 1.81}, "method": "Learned potentials made this structure. NEP89 quenched the two films, and PET-MAD relaxed them, and then, with every mass set to 25 u, melted the middle of the stack at 5000 K, held it at 3200 K for 4.5 ps, cooled it to 1400 K in 9 ps and then to 100 K, and relaxed it. r²SCAN at 500 eV (PAW, Γ point, dipole correction) then relaxed it for up to 12 steps, towards 0.12 eV/Å. Atoms tagged 0 stayed where the potentials put them, and those tagged 2 moved as one body. The undoped stacks' and crystalline oxides' values were calculated beforehand in the DFT code, with the same PAW files. A threshold shift is the vacuum step of a blank, which is the same stack with a layer of HfO₂, less this stack's.", "check_against_measurements": "This method missed its check: for six elements, differences between mean shifts were 0.32 V off, where 0.25 was allowed and predicting no change gives 0.44. That supports a large change's direction, and not its size. The other quantities are unchecked. No measured shift was compared for Be. No measured shift was compared for Ge.", "limits": "There is no silicon channel, gate metal or fixed charge, and the layer was put at the interface by hand. The potentials have no explicit long-range electrostatics. PET-MAD's energies favour large dipoles more than r²SCAN's do, so it probably exaggerates differences between layers. The slab's free faces can set its gap. The melt's height is fixed by an assumed volume for each oxide, which the added thickness mostly repeats.", "note": "This is one small glass. Its step scatters from glass to glass by 0.6 to 1.2 V, depending on the layer, so only the mean of many is a prediction. A state's shares are as the DFT code divides it among the atoms, and another division would give other shares.", "zero_of_the_shifts": "The blank only adds HfO₂ to HfO₂, which should shift nothing, yet its vacuum step lies 0.26 ± 0.05 V from that of the stack with no layer, for an unknown cause. So the zero of these shifts is unsure by about that much, and those from the blank were mostly more negative than the measured ones.", "threshold_shift_of_all_cells_V": {"mean": 0.095, "standard_error": 0.079, "cells": 124, "mean_from_the_stack_with_no_layer": 0.355}, "r2SCAN": {"vacuum_step_hafnia_less_silica_eV": -1.531, "slab_gap_eV": 4.113, "highest_filled_state_shares": {"Si": 0.0, "O": 0.94, "Hf": 0.03, "Be": 0.03, "Ge": 0.0}, "lowest_empty_state_shares": {"Si": 0.0, "O": 0.39, "Hf": 0.6, "Be": 0.0, "Ge": 0.0}, "threshold_shift_V": -0.561, "largest_force_left_eV_per_angstrom": 0.104, "dopants": {"Be": {"effective_coordination_number": 3.24, "oxygen_bond_angstrom": 1.586, "share_of_its_oxygens_on_Si": 0.29, "share_of_its_oxygens_on_Hf": 0.71}, "Ge": {"effective_coordination_number": 3.92, "oxygen_bond_angstrom": 1.744, "share_of_its_oxygens_on_Si": 0.38, "share_of_its_oxygens_on_Hf": 0.38}}, "Si_O_Si_bridges": 44, "oxygens_on_one_Si": 9, "O_O_bonds": 0}, "structure_from_the_learned_potentials": {"cell_angstrom": [10.5, 10.5, 28.0], "elements": "Si O Si Si Si O O O O Si O O Si O O O O O Si O O Si O O Si Si O Si O Si O O O O Si O O Si O Si O O O Si Si O Si Si Si O Si O O O Si O O O O O O O O Si O O O O O Si O O O Hf Hf Hf Hf Hf Hf O Hf O Hf O O O O O Hf Hf O O O O Hf O O O Hf O O O O O Hf O O O O Hf Hf Hf Hf O O O O O O O O Hf O Hf O O O Hf O O O O Hf O O O O Hf O Hf O O Hf O O O Be O O Be Ge O Ge O O O Be Be O Be O Be", "tags": "111101100011101111100011001001100010010001111001001111000110010000110111121221211111212122211222211112121211212212112211112112211122112222221222111111111111111111", "positions_angstrom": [[0.266, 8.356, 11.37], [10.381, 8.045, 12.928], [6.383, 8.142, 11.56], [2.625, 7.906, 9.45], [8.864, 7.868, 6.414], [10.279, 1.956, 12.049], [1.714, 7.747, 10.832], [5.533, 2.681, 6.752], [7.373, 4.471, 6.112], [2.384, 2.802, 8.967], [2.154, 0.972, 12.454], [9.251, 3.89, 10.396], [5.544, 5.494, 11.914], [10.433, 10.126, 8.642], [0.259, 10.415, 13.975], [9.08, 1.402, 9.849], [9.577, 7.862, 10.345], [3.267, 1.642, 9.719], [8.238, 7.492, 9.49], [9.747, 3.645, 5.463], [7.304, 3.575, 8.556], [9.928, 2.061, 5.843], [4.78, 8.204, 11.837], [2.96, 8.093, 13.904], [4.35, 5.27, 8.872], [6.373, 3.944, 7.262], [3.362, 9.383, 9.507], [0.784, 9.171, 7.63], [3.167, 4.187, 8.752], [4.398, 7.674, 13.396], [6.084, 4.062, 12.402], [6.188, 0.344, 5.733], [8.029, 0.079, 7.578], [1.421, 7.861, 8.316], [10.077, 2.51, 10.536], [2.064, 2.247, 7.504], [4.922, 0.519, 8.085], [5.81, 0.256, 12.139], [10.311, 8.581, 6.493], [8.949, 4.845, 6.244], [3.718, 6.763, 8.951], [0.03, 3.553, 16.948], [5.539, 8.234, 14.479], [8.513, 4.527, 9.115], [4.171, 0.31, 9.491], [1.906, 10.106, 6.947], [2.13, 1.106, 6.37], [10.022, 8.729, 14.417], [5.07, 1.144, 6.585], [5.334, 5.141, 7.603], [0.584, 0.61, 12.498], [5.362, 0.378, 10.606], [6.87, 9.513, 12.362], [7.927, 5.92, 9.638], [7.746, 10.481, 5.972], [3.649, 1.097, 5.787], [9.071, 6.394, 5.739], [5.059, 5.203, 10.369], [6.767, 6.621, 12.007], [9.815, 1.931, 7.472], [0.899, 1.515, 5.372], [4.492, 0.003, 13.04], [9.45, 4.824, 7.801], [9.256, 0.728, 8.411], [8.181, 7.773, 7.899], [7.981, 8.925, 5.533], [3.947, 2.458, 13.729], [6.548, 1.487, 12.898], [8.751, 1.072, 5.255], [3.305, 0.978, 13.563], [6.962, 8.321, 10.067], [1.007, 2.85, 9.829], [9.319, 7.356, 15.11], [7.074, 9.069, 22.316], [5.192, 7.499, 17.483], [8.824, 6.485, 21.217], [5.322, 1.233, 21.214], [3.621, 4.823, 18.508], [5.322, 6.482, 21.218], [6.737, 6.162, 17.342], [7.13, 4.677, 18.718], [5.234, 0.639, 15.73], [6.728, 9.788, 15.172], [0.944, 8.613, 15.511], [1.821, 10.364, 22.685], [7.204, 3.28, 17.213], [0.077, 5.076, 20.737], [1.837, 6.175, 19.012], [0.073, 9.072, 22.316], [1.822, 6.483, 21.221], [0.07, 10.326, 20.732], [1.772, 0.959, 19.114], [8.812, 2.718, 15.295], [3.571, 10.321, 20.73], [0.073, 3.82, 22.318], [7.074, 2.346, 20.926], [1.82, 2.67, 22.742], [5.098, 6.293, 19.124], [8.556, 7.033, 17.045], [3.347, 1.26, 17.305], [8.791, 6.13, 18.974], [8.824, 7.921, 22.743], [7.481, 0.642, 16.906], [5.322, 10.362, 22.687], [7.153, 10.043, 18.527], [0.074, 7.602, 20.926], [8.392, 5.244, 15.796], [5.345, 3.676, 18.881], [8.821, 10.362, 22.691], [3.644, 10.218, 18.65], [8.824, 1.234, 21.216], [3.573, 9.069, 22.315], [0.049, 10.146, 18.591], [1.823, 7.923, 22.745], [5.41, 0.936, 18.886], [3.705, 9.134, 16.872], [7.075, 10.319, 20.731], [3.572, 7.596, 20.929], [5.352, 8.941, 18.866], [9.012, 8.853, 18.244], [1.694, 8.946, 18.529], [5.279, 2.425, 17.043], [0.072, 2.354, 20.923], [8.944, 2.168, 17.366], [6.182, 3.327, 15.14], [7.074, 7.596, 20.927], [8.82, 5.112, 22.688], [1.772, 7.464, 17.213], [8.855, 0.874, 19.074], [0.099, 6.368, 17.184], [5.323, 2.67, 22.74], [3.569, 5.069, 20.735], [0.167, 4.81, 18.591], [8.962, 3.592, 18.912], [7.07, 5.07, 20.732], [3.572, 2.347, 20.927], [5.321, 5.111, 22.69], [3.572, 3.818, 22.318], [8.824, 2.67, 22.744], [1.82, 1.235, 21.212], [1.955, 3.576, 18.67], [5.323, 7.921, 22.741], [7.073, 3.818, 22.316], [1.823, 5.113, 22.697], [0.037, 4.94, 14.275], [4.485, 6.051, 13.043], [3.78, 0.131, 16.079], [6.898, 8.612, 16.815], [2.733, 0.138, 14.884], [7.648, 3.837, 15.644], [10.448, 3.468, 15.128], [3.949, 3.785, 16.822], [5.656, 2.871, 13.576], [3.488, 6.454, 17.032], [1.035, 2.192, 14.776], [10.495, 0.698, 16.842], [2.231, 9.102, 14.706], [9.444, 5.829, 14.832], [0.329, 9.984, 11.368], [2.238, 2.128, 18.163], [8.61, 9.594, 14.677], [0.581, 0.843, 15.318]]}, "structure_after_r2SCAN": {"cell_angstrom": [10.5, 10.5, 28.0], "elements": "Si O Si Si Si O O O O Si O O Si O O O O O Si O O Si O O Si Si O Si O Si O O O O Si O O Si O Si O O O Si Si O Si Si Si O Si O O O Si O O O O O O O O Si O O O O O Si O O O Hf Hf Hf Hf Hf Hf O Hf O Hf O O O O O Hf Hf O O O O Hf O O O Hf O O O O O Hf O O O O Hf Hf Hf Hf O O O O O O O O Hf O Hf O O O Hf O O O O Hf O O O O Hf O Hf O O Hf O O O Be O O Be Ge O Ge O O O Be Be O Be O Be", "tags": "111101100011101111100011001001100010010001111001001111000110010000110111121221211111212122211222211112121211212212112211112112211122112222221222111111111111111111", "positions_angstrom": [[0.273, 8.234, 11.27], [10.414, 7.811, 12.789], [6.37, 7.905, 11.573], [2.636, 7.9, 9.429], [8.864, 7.868, 6.414], [10.281, 1.846, 12.029], [1.756, 7.699, 10.804], [5.533, 2.681, 6.752], [7.373, 4.471, 6.112], [2.384, 2.802, 8.967], [2.125, 0.726, 12.281], [9.271, 3.867, 10.397], [5.567, 5.276, 11.868], [10.433, 10.126, 8.642], [0.257, 10.161, 13.844], [9.064, 1.398, 9.843], [9.63, 7.724, 10.225], [3.301, 1.651, 9.72], [8.241, 7.421, 9.463], [9.747, 3.645, 5.463], [7.304, 3.575, 8.556], [9.928, 2.061, 5.843], [4.761, 7.92, 11.786], [2.91, 7.786, 13.802], [4.35, 5.27, 8.872], [6.373, 3.944, 7.262], [3.338, 9.388, 9.487], [0.784, 9.171, 7.63], [3.167, 4.187, 8.752], [4.353, 7.361, 13.33], [6.099, 3.811, 12.25], [6.188, 0.344, 5.733], [8.029, 0.079, 7.578], [1.421, 7.861, 8.316], [10.084, 2.477, 10.542], [2.064, 2.247, 7.504], [4.922, 0.519, 8.085], [5.786, 0.036, 12.081], [10.311, 8.581, 6.493], [8.949, 4.845, 6.244], [3.718, 6.763, 8.951], [0.012, 3.208, 16.673], [5.481, 7.868, 14.433], [8.526, 4.493, 9.113], [4.167, 0.295, 9.477], [1.906, 10.106, 6.947], [2.13, 1.106, 6.37], [10.038, 8.442, 14.276], [5.07, 1.144, 6.585], [5.334, 5.141, 7.603], [0.54, 0.449, 12.412], [5.396, 0.238, 10.55], [6.794, 9.269, 12.437], [7.891, 5.867, 9.618], [7.746, 10.481, 5.972], [3.649, 1.097, 5.787], [9.071, 6.394, 5.739], [5.084, 5.124, 10.323], [6.785, 6.402, 12.025], [9.815, 1.931, 7.472], [0.899, 1.515, 5.372], [4.434, -0.25, 12.903], [9.45, 4.824, 7.801], [9.256, 0.728, 8.411], [8.181, 7.773, 7.899], [7.981, 8.925, 5.533], [3.925, 2.208, 13.546], [6.549, 1.238, 12.836], [8.751, 1.072, 5.255], [3.254, 0.738, 13.407], [6.99, 8.218, 10.126], [1.015, 2.819, 9.84], [9.343, 7.022, 14.889], [7.092, 8.615, 22.048], [5.218, 7.113, 17.18], [8.842, 6.031, 20.949], [5.34, 0.78, 20.947], [3.62, 4.438, 18.238], [5.34, 6.029, 20.95], [6.759, 5.79, 17.066], [7.129, 4.298, 18.448], [5.236, 0.301, 15.512], [6.747, 9.476, 14.959], [0.919, 8.338, 15.372], [1.839, 9.91, 22.418], [7.232, 2.897, 16.979], [0.095, 4.623, 20.47], [1.861, 5.764, 18.753], [0.091, 8.618, 22.049], [1.84, 6.03, 20.954], [0.088, 9.872, 20.465], [1.788, 0.546, 18.862], [8.806, 2.36, 15.034], [3.589, 9.867, 20.463], [0.091, 3.366, 22.051], [7.092, 1.892, 20.659], [1.838, 2.216, 22.474], [5.14, 5.863, 18.842], [8.576, 6.672, 16.795], [3.378, 0.91, 17.094], [8.8, 5.72, 18.71], [8.842, 7.467, 22.476], [7.501, 0.264, 16.649], [5.34, 9.908, 22.419], [7.157, 9.652, 18.265], [0.092, 7.148, 20.659], [8.411, 4.888, 15.533], [5.34, 3.264, 18.606], [8.839, 9.909, 22.423], [3.663, 9.814, 18.393], [8.842, 0.78, 20.948], [3.591, 8.616, 22.047], [0.074, 9.744, 18.336], [1.841, 7.47, 22.477], [5.447, 0.514, 18.638], [3.682, 8.796, 16.6], [7.093, 9.866, 20.463], [3.59, 7.142, 20.661], [5.348, 8.521, 18.594], [9.055, 8.456, 17.973], [1.712, 8.535, 18.305], [5.275, 2.083, 16.802], [0.09, 1.9, 20.656], [8.964, 1.79, 17.12], [6.16, 3.07, 14.972], [7.092, 7.142, 20.66], [8.838, 4.658, 22.42], [1.787, 7.074, 16.979], [8.87, 0.464, 18.811], [0.122, 5.989, 16.936], [5.341, 2.216, 22.473], [3.587, 4.615, 20.467], [0.175, 4.408, 18.323], [8.981, 3.188, 18.672], [7.088, 4.616, 20.465], [3.59, 1.893, 20.66], [5.339, 4.657, 22.423], [3.59, 3.364, 22.05], [8.842, 2.217, 22.476], [1.838, 0.782, 20.945], [1.957, 3.165, 18.414], [5.341, 7.467, 22.474], [7.091, 3.364, 22.048], [1.841, 4.659, 22.43], [0.024, 4.61, 13.988], [4.472, 5.747, 12.989], [3.792, -0.198, 15.867], [6.929, 8.256, 16.585], [2.689, -0.123, 14.721], [7.667, 3.49, 15.421], [10.426, 3.142, 14.852], [3.928, 3.424, 16.55], [5.628, 2.633, 13.416], [3.502, 6.085, 16.778], [1.073, 1.903, 14.557], [10.559, 0.379, 16.632], [2.219, 8.83, 14.589], [9.444, 5.5, 14.568], [0.203, 9.856, 11.274], [2.24, 1.721, 17.923], [8.635, 9.277, 14.533], [0.683, 0.546, 15.152]]}, "run_times": ["melt and quench of 2 cells with the learned potential PET-MAD, 64 runs (162 atoms): 2,275 to 5,627 s each on 4 vCPUs (AMD EPYC, Intel Xeon).", "r²SCAN relaxation, 128 runs (162 atoms): 109 to 960 s each on 16 vCPUs (AMD EPYC, Intel Xeon).", "HSE06 single point, 4 runs (162 atoms): 334 to 816 s each on 16 vCPUs (AMD EPYC, Intel Xeon)."]}